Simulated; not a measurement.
{"formula": "LiMnF4", "space_group": "P2_1/c", "property": "band gap", "method": {"name": "HSE06, without phonons or spin–orbit coupling", "program": "dft", "known_error": "In our tests on 44 magnetic insulators of 3d metals, HSE06 missed the measured gap, mostly an edge of absorption, by 0.7 eV on average, and was usually too wide."}, "notes": ["The least direct gap is taken within one spin.", "Excitations within a partly filled d shell can absorb light far below this gap.", "Coordinates of k are in the reciprocal axes of the conventional cell.", "The remaining notes are on the crystal's structure and ground state.", "r²SCAN+U can choose the wrong magnetic order, or give one to a crystal that really has none."], "caution": "The crystal's structure or ground state is in some doubt; see the notes after the results.", "structure": {"cell": {"a": 5.401, "b": 4.626, "c": 5.716, "beta": 113.51}, "sites": [["Li", "2a", 0, 0, 0], ["Mn", "2d", 0.5, 0, 0.5], ["F", "4e", 0.1735, 0.1852, 0.3575], ["F", "4e", 0.3483, 0.7163, 0.6377]], "relaxed_in": "r²SCAN+U (U = 1.7 eV on Mn)", "starting_structure": "a calculated one from the Open Quantum Materials Database"}, "values": {"band_gap_eV": 3.73, "gap_type": "indirect", "valence_top_at": "Γ", "conduction_bottom_at": "zone-boundary point k = (0.5, 0, 0)", "least_direct_gap_eV": 3.84, "least_direct_gap_at": "zone-boundary point k = (0.5, 0, 0)", "sizes_of_the_largest_moments_within_atomic_spheres_μB": {"Mn": 3.28}}, "ground_state": {"method": "r²SCAN+U", "program": "dft", "energy_above_hull_meV_per_atom": 0, "band_gap_eV": 1.97, "magnetic_order": "ferromagnetic", "kind_of_order_is_decided_in_this_method": false}, "notes_on_the_results": {"notes": ["Both edges belong to the majority spin.", "The remaining notes are on the crystal's structure and ground state.", "The magnetic order is undecided, since the lowest states are too close to rank with confidence.", "The gap depends on the order: in r²SCAN+U and on the same k-points, another state, with opposed spins and no net moment, has a gap that is 0.14 eV wider."]}, "run_times": {"this_property": ["HSE06 single point with band energies (12 atoms, 75 k-points, bands at 8 k-points, spin-polarised): 33 s on 16 vCPUs (AMD EPYC)."]}}